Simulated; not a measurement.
{"series": "Decomposition of MO2I in the gas", "what_changes": "the metal M", "about": "These values are gathered from the members' own records, and the series may have further members that aren't given here. A pair of members is compared in the methods that have both. The methods disagree on it if two put it in opposite orders, each by more than any stated margin, and it's otherwise too close to tell if one is within that margin. Signs are counted likewise. A percentage is null where the mean size is within the margin. Agreement between methods doesn't show that they're right.", "quantities": [{"quantity": "log10 of the forward rate per second of the first step of decomposition, or of a ceiling on it, at 300 °C", "methods_and_checks": ["Single points in Gaussian bases in the DFT code, on PBE0-D3(BJ) structures, for the single steps that a search with the learned potential OrbMol-v2 found likeliest. Saddles have transition-state theory's rates, and bonds that break without one a ceiling, from rejoining at every collision. The rates are for 10 Pa of the vapour in 100 Pa of N2, and are forward ones alone, so less is lost where the products rejoin. Surfaces, chains and routes of several steps aren't counted, and can be far faster. Against 5 measured rates of silanes' and aluminium alkyls' eliminations at high pressure, the rates were off by a mean factor of 18.1 in ωB97M-V, 19.8 in PBE0-D3(BJ) and 86.0 in r²SCAN-D4. As free-energy barriers, in ωB97M-V, 8 differences between them of over 0.2 eV (0.68 on average) were 29% off, and 100% had the right sign. So ωB97M-V missed our pass mark (tenfold, with differences under 50% off and 85% right in sign). No transition metal's rate was checked, nor the slowing at low pressure."], "members": [{"member": "MoO2I", "note": "In ωB97M-V at 300 °C the fastest is MoO2I → MoO2 + I, which has only a ceiling. It's for single molecules, with no oligomer counted. Its own record has doubts.", "ωB97M-V": -14.1, "PBE0-D3(BJ)": -15.3, "r²SCAN-D4": -15.9, "ωB97M(2)": -16.5, "CCSD(T)": -15.8}, {"member": "WO2I", "note": "In ωB97M-V at 300 °C the fastest is WO2I → WO2 + I, which has only a ceiling. It's for single molecules, with no oligomer counted. Its own record has doubts.", "ωB97M-V": -16.2, "PBE0-D3(BJ)": -17.8, "r²SCAN-D4": -18.0, "ωB97M(2)": -17.5, "CCSD(T)": -16.0}], "agreement": {"margin": 0.5, "all methods": {"on_each_member's_sign": {"agree": 2, "disagree": 0}, "on_each_pair's_order": {"agree": 0, "disagree": 0, "too_close_to_tell": 1}}, "PBE0-D3(BJ) against ωB97M-V": {"on_each_member's_sign": {"agree": 2, "disagree": 0}, "on_each_pair's_order": {"agree": 1, "disagree": 0}, "mean_difference": -1.4, "mean_absolute_difference_as_percent_of_the_mean_size": 9.2, "mean_absolute_difference_in_changes_between_members_as_percent_of_their_mean_size": 19.0}, "r²SCAN-D4 against ωB97M-V": {"on_each_member's_sign": {"agree": 2, "disagree": 0}, "on_each_pair's_order": {"agree": 1, "disagree": 0}, "mean_difference": -1.8, "mean_absolute_difference_as_percent_of_the_mean_size": 11.9, "mean_absolute_difference_in_changes_between_members_as_percent_of_their_mean_size": 0.0}, "ωB97M(2) against ωB97M-V": {"on_each_member's_sign": {"agree": 2, "disagree": 0}, "on_each_pair's_order": {"agree": 1, "disagree": 0}, "mean_difference": -1.85, "mean_absolute_difference_as_percent_of_the_mean_size": 12.2, "mean_absolute_difference_in_changes_between_members_as_percent_of_their_mean_size": 52.4}, "CCSD(T) against ωB97M-V": {"on_each_member's_sign": {"agree": 2, "disagree": 0}, "on_each_pair's_order": {"agree": 0, "disagree": 0, "too_close_to_tell": 1}, "mean_difference": -0.75, "mean_absolute_difference_as_percent_of_the_mean_size": 6.3, "mean_absolute_difference_in_changes_between_members_as_percent_of_their_mean_size": 90.5}}}]}